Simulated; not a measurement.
{"formula": "ZnGa2Se4", "space_group": "I-4", "property": "point defect", "of": {"defect": "F on Se's site"}, "method": {"name": "HSE06 supercell at one k-point, with the atoms held where r²SCAN left them after a search in PBEsol, and corrected for its size", "program": "VASP 6.6.1, with our DFT code for the band gap and the permittivities, and pydefect 0.10.1 for the correction", "known_error": "Twenty donors' levels were 0.13 eV from measured ones on average, but the eight deeper than 0.1 eV were 0.3 off and the worst 1.2."}, "notes": ["Charges from +1 to −3 were calculated, in a supercell of 56 atoms whose images lie 11.1 Å apart. There, at one mean-value k-point, away from Γ, VASP relaxed 16 defect structures with PBEsol, and then, with r²SCAN, the best at each charge that the defect held. A relaxation stops, often at its first step in the second functional, once it is predicted to gain under 4 meV more in the first or 8 meV in the second, and that gain is counted. One that runs out of steps may have up to 50 meV left. The size correction (after Kumagai and Oba) uses a static permittivity of 9.6 to 10.1 by axis.", "Only the nearest neighbours are listed, so longer bonds may be left out.", "The remaining notes are on the crystal's structure and ground state.", "The gap in r²SCAN is typically 20 to 30% too narrow, by our tests."], "caution": "Some of these results are doubtful; see the notes after them.", "structure": {"cell": {"a": 5.569, "c": 10.929}, "sites": [["Zn", "2a", 0, 0, 0], ["Ga", "2b", 0, 0, 0.5], ["Ga", "2c", 0, 0.5, 0.25], ["Se", "8g", 0.2362, 0.257, 0.6322]], "relaxed_in": "r²SCAN", "starting_structure": "a calculated one from the Materials Project"}, "values": {"host_band_gap_eV": 2.52, "stable_charges": [1, -1], "transition_levels": [{"charges": "+1/-1", "above_valence_band_eV": 1.85, "below_conduction_band_eV": 0.66}]}, "ground_state": {"method": "r²SCAN", "program": "our DFT code", "energy_above_hull_meV_per_atom": 0, "magnetic_order": "none"}, "notes_on_the_results": {"notes": ["VASP then ran HSE06 on five of the defect's structures and on the perfect cell, with the atoms held. Those are the states that were stable in r²SCAN or might become so, and the hybrid hasn't tested any other charge. The valence-band top is the perfect cell's highest level, moved by r²SCAN's step from its k-point to the true top, and the gap of 2.5 eV is HSE06's by our DFT code.", "As the Fermi level rises through the gap, the defect's charge goes from +1 to −1. (+1/−1) lies 1.85 eV above the valence-band top and 0.66 eV below the conduction-band bottom. It takes more than one electron at once (negative U), and there the charge 0 lies 0.15 eV higher.", "Counting from the valence-band top, the study from r²SCAN's energies, in the same gap, has (+1/−1) at 1.71 eV.", "At a charge of +1, it has 2 Ga at 2.00 Å, where Se had 2 Ga at 2.42 Å and 1 Zn at 2.47 Å (of which 1 Zn is now 3.57 Å away), and lies 0.9 Å off the site. At a charge of −1, it has 1 Zn at 1.97 Å and 1 Ga at 1.99 Å, where Se had 2 Ga at 2.42 Å and 1 Zn at 2.47 Å (of which 1 Ga is now 2.92 Å away), and lies 1.1 Å off the site.", "HSE06 often makes so wide a gap too narrow, by a few tenths of an eV or, in the widest, by over 2 eV, so levels may lie further from one edge or both than is given, and one just inside the true gap may be missed."]}, "run_times": {"this_property": ["Our DFT code, r²SCAN single point (7 atoms, 4×4×4 k-mesh): 7 s on 4 vCPUs (AMD EPYC).", "Our DFT code, HSE06 single point with band energies (7 atoms, 4×4×4 k-mesh, bands at 2 k-points): 37 s on 16 vCPUs (AMD EPYC).", "Our DFT code, r²SCAN single point with band energies (7 atoms, 128 k-points, bands at 4 k-points): 13 s on 4 vCPUs (AMD EPYC).", "Our DFT code, r²SCAN DFPT Γ-point phonons, permittivity and Born charges with their ground state (7 atoms, 5×5×5 k-mesh, further k-points of its own for the field's response): 41 s on 16 vCPUs (AMD EPYC).", "pydefect, finite-size charge corrections, 24 runs: 2 to 6 s each on 4 vCPUs, summing to 63 s.", "Its runs, timed or not, include those on the perfect crystal, and the semilocal search for the defect's structures."]}}